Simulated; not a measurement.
{"formula": "Mg3Ga2Al", "space_group": "Ibam", "property": "electric field gradients and quadrupole couplings", "method": {"name": "r²SCAN", "program": "dft", "known_error": "In our tests on 74 crystals, 83 quadrupole couplings of various elements lay typically 10% from the measured ones, and within 25% four times in five, though small ones can be far off."}, "notes": ["The gradients are for atoms at rest. Vzz is the tensor's principal value of largest size. A coupling is the size of eQVzz/h, for the isotope's tabulated quadrupole moment Q (Stone, IAEA, INDC(NDS)-0833, 2021). A site's number counts its element's sites in the structure's order."], "caution": "Some of these results are doubtful; see the notes after them.", "values": {"sites": {"Mg1": {"Vzz_1e21_V_per_m2": -0.04}, "Mg2": {"Vzz_1e21_V_per_m2": -0.85, "asymmetry": 0.37, "isotope": "25Mg", "quadrupole_coupling_size_MHz": 4.1, "highest_NQR_line_MHz": 1.2}, "Ga": {"Vzz_1e21_V_per_m2": -4.13, "asymmetry": 0.26, "isotope": "69Ga", "quadrupole_coupling_size_MHz": 17.1, "highest_NQR_line_MHz": 8.62}, "Al": {"Vzz_1e21_V_per_m2": 0.54, "asymmetry": 0.56, "Vzz_axis": "along c (towards a neighbouring Al)", "isotope": "27Al", "quadrupole_coupling_size_MHz": 1.93, "highest_NQR_line_MHz": 0.549}}}, "structure": {"cell": {"a": 5.768, "b": 13.991, "c": 5.833}, "sites": [["Mg", "4a", 0, 0, 0.25], ["Mg", "8j", 0.2445, 0.1765, 0], ["Ga", "8j", 0.2355, 0.372, 0], ["Al", "4b", 0.5, 0, 0.25]], "relaxed_in": "r²SCAN", "starting_structure": "a calculated one from the Alexandria database"}, "ground_state": {"method": "r²SCAN", "program": "dft", "energy_above_hull_meV_per_atom": 25, "magnetic_order": "none"}, "notes_on_the_results": {"notes": ["By Löwdin's projections, Al's p orbital along the axis of Vzz holds 0.69 electrons, and the two across it 0.84 each on average. These counts move charge from anions to cations, so they compare only between sites with like neighbours, and to about 0.03 electron. In our tests an imbalance of under 0.2 electron followed the gradient poorly.", "At Mg1, Mg2 and Ga, a coarser mesh of k-points may change the gradient by up to a quarter, or by 0.04 × 10²¹ V/m² where it is small.", "At Mg1 the asymmetry comes out as 0.25, and 25Mg's coupling and highest NQR line as 0.178 and 0.053 MHz. Only Vzz is given as a value, and it shows only that the gradient is near zero, since in a metal so small a one may be mostly the k-mesh's noise."]}, "run_times": {"this_property": ["r²SCAN single point with electric field gradients, 2 runs (12 atoms): 7 s (432 k-points) and 11 s (864 k-points) on 16 vCPUs (AMD EPYC).", "r²SCAN single point (12 atoms, 432 k-points): 11 s on 16 vCPUs (AMD EPYC).", "Together these used 7.7 vCPU-minutes."]}}